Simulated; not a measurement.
{"material": "amorphous Al₀.₉Mg₀.₁O₁.₄₅ on 4H-SiC", "family": "amorphous insulators on GaN and silicon carbide", "design": {"channel": "4H-SiC", "host": "Al", "guest": "Mg", "share": 0.1, "nitrogen": 0}, "what": "one periodic stack of amorphous Al₀.₉Mg₀.₁O₁.₄₅ and 4H-SiC(0001), with two interfaces", "formula": "Al44Mg5C120H24O83Si120", "method": "Quenched from the melt with the learned potential PET-MAD, and partly relaxed in r²SCAN with the channel's inner planes held. The barriers use this stack's line-up, HSE06 edges for the channel, and dielectric-dependent PBE0 edges for the vibrating glass. The channel is two mirrored halves, whose backs are capped with hydrogen and face each other across a gap.", "check_against_measurements": {"summary": "Barriers for holes were compared with 18 photoemission values from three groups, mostly of simple oxides on GaN. A change of insulator within one group's values was 0.63 eV off, against 1.03 eV for predicting no change, but among the metal oxides alone it was hardly better than predicting no change. Barriers for electrons failed the same check (1.6 eV off, no better than no change), and oxynitrides, the interface's own dipole and the other properties are unchecked.", "properties": {"barrier for holes": {"bar": "missed, with an error in a change of 0.63 eV, where 0.5 was allowed and predicting no change gives 1.03", "least_change_taken_as_resolved": "0.65 eV"}}, "failed": {"barrier for electrons": "an error in a change of 1.63 eV, against a bar of 0.50 and 1.60 for predicting no change"}}, "known_limit": "Against 12 measured cases on GaN and SiC, ten of this method's conduction edges were within about 0.8 eV, as often high as low. MgO's was about 3 eV too low, and that of an oxide of Al and Ti 1.5 eV too high. So a change in the barrier for electrons between insulators was no better than predicting none.", "caveats": ["By our own rule, a cell is partly crystallised if its cations' strongest Bragg peak is over half a perfect crystal's. Glassy ones have 0.15 to 0.4 of it, and some lie between.", "The hybrid's gaps of these glasses can miss those of real films by about 2 eV either way. Silica's is 9.9 eV against a measured 8.9 (Afanas'ev and Stesmans, 2000), and MgO's barriers on GaN are 2.3 eV for holes and 0.1 for electrons, against a measured 1.2 and 2.8 (Supardan and colleagues, 2019)."], "against_photoemission": "This very pair wasn't compared. In the check's Al₂O₃ on 4H-SiC, the insulator's conduction edge over the channel's valence edge is 0.82 eV below one group's measured value, and the barrier for holes is 0.71 eV above one group's measured value. This design may miss by another amount.", "quench_ps": 13.8, "partly_crystallised": false, "strongest_bragg_peak_of_the_cations": 0.194, "barriers_ev": {"electrons": 1.061, "holes": 2.886}, "r2scan_gap_at_one_k_point_ev": 3.065, "largest_force_left_ev_angstrom": 0.107, "structure_from_learned_potential": {"lattice_angstrom": [[9.228, 5.328, 0.0], [-9.228, 5.328, 0.0], [0.0, 0.0, 47.284]], "sites_fractional": [["Si", 0.0007, 0.507, 0.5803], ["Si", 0.1668, 0.8349, 0.5798], ["Si", 0.9979, 0.0018, 0.5787], ["Si", 0.167, 0.3405, 0.5788], ["Si", 0.3365, 0.6755, 0.5793], ["Si", 0.3291, 0.1686, 0.5809], ["Si", 0.4998, 0.5053, 0.5805], ["Si", 0.6645, 0.8379, 0.5787], ["Si", 0.4997, 0.0075, 0.5795], ["Si", 0.6646, 0.3367, 0.5794], ["Si", 0.8323, 0.6729, 0.5793], ["Si", 0.8338, 0.1695, 0.5808], ["C", 0.1683, 0.6708, 0.5662], ["C", 0.331, 0.0034, 0.5667], ["C", 0.1649, 0.1698, 0.5666], ["C", 0.336, 0.5077, 0.5665], ["C", 0.5008, 0.841, 0.5659], ["C", 0.4962, 0.3358, 0.5672], ["C", 0.6657, 0.6704, 0.5661], ["C", 0.8326, 0.0025, 0.5662], ["C", 0.6672, 0.1711, 0.5668], ["C", 0.8319, 0.5046, 0.567], ["C", 0.0008, 0.8356, 0.5665], ["C", 0.9984, 0.3383, 0.5668], ["Si", 0.1671, 0.6672, 0.5263], ["Si", 0.3327, 0.0005, 0.5265], ["Si", 0.1665, 0.167, 0.5264], ["Si", 0.3341, 0.5016, 0.5264], ["Si", 0.5001, 0.8348, 0.5261], ["Si", 0.4989, 0.3336, 0.5268], ["Si", 0.6664, 0.6669, 0.5263], ["Si", 0.8332, 0.0005, 0.5263], ["Si", 0.6669, 0.1673, 0.5266], ["Si", 0.833, 0.5007, 0.5266], ["Si", 0.0002, 0.8334, 0.5263], ["Si", 0.9993, 0.3341, 0.5267], ["C", 0.1667, 0.5, 0.5131], ["C", 0.3333, 0.8333, 0.5131], ["C", 0.1667, 1.0, 0.5131], ["C", 0.3333, 0.3333, 0.5131], ["C", 0.5, 0.6667, 0.5131], ["C", 0.5, 0.1667, 0.5131], ["C", 0.6667, 0.5, 0.5131], ["C", 0.8333, 0.8333, 0.5131], ["C", 0.6667, 1.0, 0.5131], ["C", 0.8333, 0.3333, 0.5131], ["C", 0.0, 0.6667, 0.5131], ["C", 0.0, 0.1667, 0.5131], ["Si", 0.1667, 0.5, 0.4731], ["Si", 0.3333, 0.8333, 0.4731], ["Si", 0.1667, 1.0, 0.4731], ["Si", 0.3333, 0.3333, 0.4731], ["Si", 0.5, 0.6667, 0.4731], ["Si", 0.5, 0.1667, 0.4731], ["Si", 0.6667, 0.5, 0.4731], ["Si", 0.8333, 0.8333, 0.4731], ["Si", 0.6667, 1.0, 0.4731], ["Si", 0.8333, 0.3333, 0.4731], ["Si", 0.0, 0.6667, 0.4731], ["Si", 0.0, 0.1667, 0.4731], ["C", 0.1667, 0.6667, 0.4597], ["C", 0.3333, 0.0, 0.4597], ["C", 0.1667, 0.1667, 0.4597], ["C", 0.3333, 0.5, 0.4597], ["C", 0.5, 0.8333, 0.4597], ["C", 0.5, 0.3333, 0.4597], ["C", 0.6667, 0.6667, 0.4597], ["C", 0.8333, 0.0, 0.4597], ["C", 0.6667, 0.1667, 0.4597], ["C", 0.8333, 0.5, 0.4597], ["C", 0.0, 0.8333, 0.4597], ["C", 0.0, 0.3333, 0.4597], ["Si", 0.1667, 0.6667, 0.4198], ["Si", 0.3333, 0.0, 0.4198], ["Si", 0.1667, 0.1667, 0.4198], ["Si", 0.3333, 0.5, 0.4198], ["Si", 0.5, 0.8333, 0.4198], ["Si", 0.5, 0.3333, 0.4198], ["Si", 0.6667, 0.6667, 0.4198], ["Si", 0.8333, 0.0, 0.4198], ["Si", 0.6667, 0.1667, 0.4198], ["Si", 0.8333, 0.5, 0.4198], ["Si", 0.0, 0.8333, 0.4198], ["Si", 0.0, 0.3333, 0.4198], ["C", 1.0, 0.5, 0.4066], ["C", 0.1667, 0.8333, 0.4066], ["C", 0.0, 0.0, 0.4066], ["C", 0.1667, 0.3333, 0.4066], ["C", 0.3333, 0.6667, 0.4066], ["C", 0.3333, 0.1667, 0.4066], ["C", 0.5, 0.5, 0.4066], ["C", 0.6667, 0.8333, 0.4066], ["C", 0.5, 1.0, 0.4066], ["C", 0.6667, 0.3333, 0.4066], ["C", 0.8333, 0.6667, 0.4066], ["C", 0.8333, 0.1667, 0.4066], ["Si", 1.0, 0.5, 0.3666], ["Si", 0.1667, 0.8333, 0.3666], ["Si", 0.0, 0.0, 0.3666], ["Si", 0.1667, 0.3333, 0.3666], ["Si", 0.3333, 0.6667, 0.3666], ["Si", 0.3333, 0.1667, 0.3666], ["Si", 0.5, 0.5, 0.3666], ["Si", 0.6667, 0.8333, 0.3666], ["Si", 0.5, 1.0, 0.3666], ["Si", 0.6667, 0.3333, 0.3666], ["Si", 0.8333, 0.6667, 0.3666], ["Si", 0.8333, 0.1667, 0.3666], ["C", 0.1667, 0.6667, 0.3532], ["C", 0.3333, 0.0, 0.3532], ["C", 0.1667, 0.1667, 0.3532], ["C", 0.3333, 0.5, 0.3532], ["C", 0.5, 0.8333, 0.3532], ["C", 0.5, 0.3333, 0.3532], ["C", 0.6667, 0.6667, 0.3532], ["C", 0.8333, 0.0, 0.3532], ["C", 0.6667, 0.1667, 0.3532], ["C", 0.8333, 0.5, 0.3532], ["C", 0.0, 0.8333, 0.3532], ["C", 0.0, 0.3333, 0.3532], ["H", 0.1667, 0.6667, 0.3306], ["H", 0.3333, 0.0, 0.3306], ["H", 0.1667, 0.1667, 0.3306], ["H", 0.3333, 0.5, 0.3306], ["H", 0.5, 0.8333, 0.3306], ["H", 0.5, 0.3333, 0.3306], ["H", 0.6667, 0.6667, 0.3306], ["H", 0.8333, 0.0, 0.3306], ["H", 0.6667, 0.1667, 0.3306], ["H", 0.8333, 0.5, 0.3306], ["H", 0.0, 0.8333, 0.3306], ["H", 0.0, 0.3333, 0.3306], ["Si", 0.9999, 0.5028, 1.0], ["Si", 0.17, 0.8405, 0.9983], ["Si", 0.006, 0.0044, 0.0002], ["Si", 0.1693, 0.3384, 0.9991], ["Si", 0.3369, 0.6716, 0.9999], ["Si", 0.3345, 0.1671, 0.0007], ["Si", 0.5006, 0.4991, 0.9987], ["Si", 0.6687, 0.8373, 0.0011], ["Si", 0.5018, 0.0054, 0.0011], ["Si", 0.6702, 0.3378, 0.0017], ["Si", 0.8359, 0.6726, 0.0007], ["Si", 0.8393, 0.1693, 0.999], ["C", 0.1688, 0.671, 0.0117], ["C", 0.3344, 0.0027, 0.0138], ["C", 0.1701, 0.172, 0.013], ["C", 0.3358, 0.5034, 0.0122], ["C", 0.5016, 0.8367, 0.014], ["C", 0.5011, 0.334, 0.0135], ["C", 0.6659, 0.6679, 0.0127], ["C", 0.8376, 0.0027, 0.0131], ["C", 0.6722, 0.1709, 0.0128], ["C", 0.8352, 0.5042, 0.0141], ["C", 0.0034, 0.8374, 0.0134], ["C", 0.0028, 0.3369, 0.0129], ["Si", 0.1671, 0.6677, 0.0526], ["Si", 0.333, 0.0001, 0.0534], ["Si", 0.1671, 0.1677, 0.0532], ["Si", 0.3337, 0.5005, 0.0528], ["Si", 0.4999, 0.8335, 0.0536], ["Si", 0.4999, 0.3334, 0.0534], ["Si", 0.6661, 0.6665, 0.053], ["Si", 0.8343, 0.0005, 0.0532], ["Si", 0.668, 0.1675, 0.0532], ["Si", 0.8337, 0.5007, 0.0537], ["Si", 0.0008, 0.8341, 0.0532], ["Si", 0.0004, 0.3338, 0.053], ["C", 0.1667, 0.5, 0.0664], ["C", 0.3333, 0.8333, 0.0664], ["C", 0.1667, 1.0, 0.0664], ["C", 0.3333, 0.3333, 0.0664], ["C", 0.5, 0.6667, 0.0664], ["C", 0.5, 0.1667, 0.0664], ["C", 0.6667, 0.5, 0.0664], ["C", 0.8333, 0.8333, 0.0664], ["C", 0.6667, 1.0, 0.0664], ["C", 0.8333, 0.3333, 0.0664], ["C", 0.0, 0.6667, 0.0664], ["C", 0.0, 0.1667, 0.0664], ["Si", 0.1667, 0.5, 0.1065], ["Si", 0.3333, 0.8333, 0.1065], ["Si", 0.1667, 1.0, 0.1065], ["Si", 0.3333, 0.3333, 0.1065], ["Si", 0.5, 0.6667, 0.1065], ["Si", 0.5, 0.1667, 0.1065], ["Si", 0.6667, 0.5, 0.1065], ["Si", 0.8333, 0.8333, 0.1065], ["Si", 0.6667, 1.0, 0.1065], ["Si", 0.8333, 0.3333, 0.1065], ["Si", 0.0, 0.6667, 0.1065], ["Si", 0.0, 0.1667, 0.1065], ["C", 0.1667, 0.6667, 0.1198], ["C", 0.3333, 0.0, 0.1198], ["C", 0.1667, 0.1667, 0.1198], ["C", 0.3333, 0.5, 0.1198], ["C", 0.5, 0.8333, 0.1198], ["C", 0.5, 0.3333, 0.1198], ["C", 0.6667, 0.6667, 0.1198], ["C", 0.8333, 0.0, 0.1198], ["C", 0.6667, 0.1667, 0.1198], ["C", 0.8333, 0.5, 0.1198], ["C", 0.0, 0.8333, 0.1198], ["C", 0.0, 0.3333, 0.1198], ["Si", 0.1667, 0.6667, 0.1598], ["Si", 0.3333, 0.0, 0.1598], ["Si", 0.1667, 0.1667, 0.1598], ["Si", 0.3333, 0.5, 0.1598], ["Si", 0.5, 0.8333, 0.1598], ["Si", 0.5, 0.3333, 0.1598], ["Si", 0.6667, 0.6667, 0.1598], ["Si", 0.8333, 0.0, 0.1598], ["Si", 0.6667, 0.1667, 0.1598], ["Si", 0.8333, 0.5, 0.1598], ["Si", 0.0, 0.8333, 0.1598], ["Si", 0.0, 0.3333, 0.1598], ["C", 1.0, 0.5, 0.1729], ["C", 0.1667, 0.8333, 0.1729], ["C", 0.0, 0.0, 0.1729], ["C", 0.1667, 0.3333, 0.1729], ["C", 0.3333, 0.6667, 0.1729], ["C", 0.3333, 0.1667, 0.1729], ["C", 0.5, 0.5, 0.1729], ["C", 0.6667, 0.8333, 0.1729], ["C", 0.5, 1.0, 0.1729], ["C", 0.6667, 0.3333, 0.1729], ["C", 0.8333, 0.6667, 0.1729], ["C", 0.8333, 0.1667, 0.1729], ["Si", 1.0, 0.5, 0.213], ["Si", 0.1667, 0.8333, 0.213], ["Si", 0.0, 0.0, 0.213], ["Si", 0.1667, 0.3333, 0.213], ["Si", 0.3333, 0.6667, 0.213], ["Si", 0.3333, 0.1667, 0.213], ["Si", 0.5, 0.5, 0.213], ["Si", 0.6667, 0.8333, 0.213], ["Si", 0.5, 1.0, 0.213], ["Si", 0.6667, 0.3333, 0.213], ["Si", 0.8333, 0.6667, 0.213], ["Si", 0.8333, 0.1667, 0.213], ["C", 0.1667, 0.6667, 0.2263], ["C", 0.3333, 0.0, 0.2263], ["C", 0.1667, 0.1667, 0.2263], ["C", 0.3333, 0.5, 0.2263], ["C", 0.5, 0.8333, 0.2263], ["C", 0.5, 0.3333, 0.2263], ["C", 0.6667, 0.6667, 0.2263], ["C", 0.8333, 0.0, 0.2263], ["C", 0.6667, 0.1667, 0.2263], ["C", 0.8333, 0.5, 0.2263], ["C", 0.0, 0.8333, 0.2263], ["C", 0.0, 0.3333, 0.2263], ["H", 0.1667, 0.6667, 0.249], ["H", 0.3333, 0.0, 0.249], ["H", 0.1667, 0.1667, 0.249], ["H", 0.3333, 0.5, 0.249], ["H", 0.5, 0.8333, 0.249], ["H", 0.5, 0.3333, 0.249], ["H", 0.6667, 0.6667, 0.249], ["H", 0.8333, 0.0, 0.249], ["H", 0.6667, 0.1667, 0.249], ["H", 0.8333, 0.5, 0.249], ["H", 0.0, 0.8333, 0.249], ["H", 0.0, 0.3333, 0.249], ["O", 0.0547, 0.0298, 0.859], ["O", 0.122, 0.5013, 0.7021], ["Al", 0.8016, 0.8435, 0.6358], ["O", 0.7461, 0.6455, 0.8206], ["Al", 0.06, 0.0361, 0.8964], ["Al", 0.3561, 0.52, 0.8711], ["Mg", 0.8355, 0.9301, 0.9402], ["O", 0.8563, 0.1653, 0.9646], ["O", 0.3152, 0.5489, 0.6597], ["O", 0.8486, 0.5676, 0.6594], ["Al", 0.8717, 0.6812, 0.742], ["Al", 0.0949, 0.3603, 0.7922], ["O", 0.5866, 0.3667, 0.6615], ["Al", 0.2247, 0.6726, 0.8276], ["Al", 0.8399, 0.1572, 0.6514], ["O", 0.7163, 0.7809, 0.911], ["Al", 0.7407, 0.251, 0.7917], ["Al", 0.5116, 0.0119, 0.8433], ["O", 0.9669, 0.1078, 0.9163], ["Al", 0.5622, 0.7699, 0.8925], ["O", 0.4887, 0.3713, 0.7989], ["Al", 0.5299, 0.994, 0.6781], ["Al", 0.5817, 0.4891, 0.7322], ["O", 0.2986, 0.3228, 0.8696], ["Al", 0.5854, 0.0502, 0.8958], ["Al", 0.1393, 0.0207, 0.738], ["O", 0.4074, 0.4575, 0.731], ["O", 0.5306, 0.3003, 0.9153], ["O", 0.2401, 0.1088, 0.9103], ["Al", 0.4109, 0.2372, 0.8855], ["Al", 0.55, 0.2023, 0.6408], ["O", 0.0215, 0.0123, 0.9653], ["O", 0.5402, 0.8982, 0.9176], ["O", 0.3578, 0.7033, 0.6144], ["O", 0.3174, 0.7463, 0.7182], ["O", 0.1763, 0.8648, 0.9642], ["O", 0.1799, 0.2796, 0.8129], ["Al", 0.6704, 0.5863, 0.8545], ["Al", 0.497, 0.321, 0.9502], ["O", 0.74, 0.2189, 0.9036], ["O", 0.1757, 0.7434, 0.6643], ["O", 0.3155, 0.1574, 0.6161], ["Al", 0.8407, 0.717, 0.9064], ["O", 0.8313, 0.158, 0.6144], ["Al", 0.7151, 0.3817, 0.892], ["O", 0.9779, 0.867, 0.7454], ["O", 0.7543, 0.6018, 0.7116], ["O", 0.1447, 0.386, 0.7565], ["O", 0.657, 0.6831, 0.6542], ["O", 0.9944, 0.9892, 0.6138], ["O", 0.9121, 0.2712, 0.8007], ["O", 0.4696, 0.0978, 0.8742], ["O", 0.6651, 0.141, 0.6595], ["O", 0.6579, 0.8314, 0.6136], ["O", 0.1321, 0.5479, 0.7987], ["Al", 0.1635, 0.3857, 0.6468], ["Al", 0.3122, 0.2302, 0.7968], ["Al", 0.65, 0.2258, 0.7255], ["O", 0.2391, 0.9607, 0.7155], ["Al", 0.0153, 0.0967, 0.6842], ["O", 0.802, 0.4441, 0.7993], ["Al", 0.6741, 0.5302, 0.6385], ["O", 0.2689, 0.0689, 0.8139], ["Al", 0.2593, 0.9149, 0.8013], ["O", 0.8364, 0.6669, 0.9663], ["O", 0.1654, 0.345, 0.964], ["O", 0.5741, 0.3332, 0.7183], ["O", 0.6491, 0.1524, 0.8232], ["O", 0.8053, 0.3536, 0.7043], ["O", 0.0929, 0.9706, 0.6656], ["Al", 0.4887, 0.6684, 0.6387], ["O", 0.5959, 0.4047, 0.8678], ["O", 0.5307, 0.0373, 0.714], ["Al", 0.1646, 0.9984, 0.9441], ["O", 0.4554, 0.8187, 0.6626], ["O", 0.0553, 0.3912, 0.9186], ["O", 0.7012, 0.5812, 0.7619], ["O", 0.1786, 0.3483, 0.6123], ["O", 0.1702, 0.8246, 0.6156], ["Al", 0.3434, 0.8522, 0.6338], ["Mg", 0.1537, 0.5732, 0.7409], ["Al", 0.2715, 0.6536, 0.6847], ["O", 0.8435, 0.7008, 0.8702], ["Al", 0.0096, 0.6527, 0.6387], ["O", 0.25, 0.568, 0.8511], ["O", 0.1259, 0.1498, 0.7156], ["O", 0.3863, 0.0195, 0.6616], ["Al", 0.5085, 0.8538, 0.9529], ["O", 0.5016, 0.9995, 0.967], ["O", 0.0855, 0.7458, 0.8148], ["Al", 0.9847, 0.5833, 0.7914], ["O", 0.4844, 0.0121, 0.6144], ["O", 0.2429, 0.176, 0.7616], ["O", 0.9901, 0.6139, 0.755], ["O", 0.337, 0.1656, 0.965], ["O", 0.6719, 0.197, 0.7596], ["O", 0.0018, 0.8759, 0.9178], ["Al", 0.2134, 0.9237, 0.6792], ["O", 0.5439, 0.6409, 0.8633], ["Al", 0.727, 0.454, 0.689], ["Al", 0.1519, 0.0961, 0.6357], ["Mg", 0.2495, 0.527, 0.9357], ["O", 0.858, 0.9947, 0.6585], ["O", 0.1489, 0.2229, 0.6594], ["O", 0.9032, 0.1698, 0.6942], ["Mg", 0.9532, 0.811, 0.8378], ["O", 0.3545, 0.686, 0.9645], ["O", 0.5119, 0.5219, 0.6155], ["O", 0.9804, 0.4994, 0.9656], ["O", 0.9859, 0.3505, 0.6554], ["Al", 0.9348, 0.3185, 0.8906], ["O", 0.4906, 0.4713, 0.9644], ["O", 0.6705, 0.3554, 0.966], ["Mg", 0.8505, 0.2775, 0.8395], ["O", 0.5867, 0.9359, 0.8676], ["O", 0.9926, 0.2533, 0.8617], ["O", 0.653, 0.3385, 0.614], ["Al", 0.1279, 0.2178, 0.8491], ["O", 0.0077, 0.5315, 0.6141], ["O", 0.8688, 0.4131, 0.8697], ["O", 0.3591, 0.8634, 0.8256], ["O", 0.6626, 0.8478, 0.9663], ["O", 0.8074, 0.5373, 0.9167], ["O", 0.8324, 0.6866, 0.6151], ["Al", 0.0078, 0.2444, 0.9421], ["Al", 0.6669, 0.5047, 0.7959], ["Al", 0.96, 0.3529, 0.6925], ["O", 0.3083, 0.9045, 0.7673], ["Al", 0.8359, 0.5149, 0.9522], ["O", 0.3865, 0.6089, 0.9044], ["Al", 0.2386, 0.311, 0.738], ["Al", 0.3618, 0.9144, 0.7328]]}, "structure_after_r2scan": {"lattice_angstrom": [[9.228, 5.328, 0.0], [-9.228, 5.328, 0.0], [0.0, 0.0, 47.284]], "sites_fractional": [["Si", 0.9997, 0.5023, 0.5801], ["Si", 0.1657, 0.8305, 0.5799], ["Si", 0.9974, 0.998, 0.5786], ["Si", 0.1658, 0.3359, 0.5788], ["Si", 0.3351, 0.6706, 0.579], ["Si", 0.3281, 0.1643, 0.5807], ["Si", 0.4984, 0.5005, 0.5801], ["Si", 0.6635, 0.8334, 0.5788], ["Si", 0.4987, 0.0036, 0.5793], ["Si", 0.664, 0.3332, 0.5793], ["Si", 0.8314, 0.6688, 0.5792], ["Si", 0.8326, 0.1648, 0.5806], ["C", 0.1672, 0.6669, 0.5661], ["C", 0.3302, 0.9996, 0.5666], ["C", 0.1644, 0.1664, 0.5665], ["C", 0.3344, 0.5032, 0.5664], ["C", 0.4999, 0.8372, 0.566], ["C", 0.4956, 0.3319, 0.5671], ["C", 0.6649, 0.6666, 0.5661], ["C", 0.8318, 0.9984, 0.5661], ["C", 0.6664, 0.1677, 0.5667], ["C", 0.8312, 0.5012, 0.5669], ["C", 0.0001, 0.8319, 0.5665], ["C", 0.9976, 0.3342, 0.5668], ["Si", 0.167, 0.6667, 0.5264], ["Si", 0.3324, 0.9998, 0.5265], ["Si", 0.1663, 0.1664, 0.5265], ["Si", 0.3339, 0.501, 0.5264], ["Si", 0.5001, 0.8343, 0.5262], ["Si", 0.4986, 0.3329, 0.5267], ["Si", 0.6663, 0.6664, 0.5263], ["Si", 0.833, 0.9998, 0.5263], ["Si", 0.6667, 0.1667, 0.5266], ["Si", 0.8328, 0.5001, 0.5266], ["Si", 0.0002, 0.8328, 0.5263], ["Si", 0.9992, 0.3335, 0.5268], ["C", 0.1667, 0.5, 0.5131], ["C", 0.3333, 0.8333, 0.5131], ["C", 0.1667, 1.0, 0.5131], ["C", 0.3333, 0.3333, 0.5131], ["C", 0.5, 0.6667, 0.5131], ["C", 0.5, 0.1667, 0.5131], ["C", 0.6667, 0.5, 0.5131], ["C", 0.8333, 0.8333, 0.5131], ["C", 0.6667, 1.0, 0.5131], ["C", 0.8333, 0.3333, 0.5131], ["C", 0.0, 0.6667, 0.5131], ["C", 0.0, 0.1667, 0.5131], ["Si", 0.1667, 0.5, 0.4731], ["Si", 0.3333, 0.8333, 0.4731], ["Si", 0.1667, 1.0, 0.4731], ["Si", 0.3333, 0.3333, 0.4731], ["Si", 0.5, 0.6667, 0.4731], ["Si", 0.5, 0.1667, 0.4731], ["Si", 0.6667, 0.5, 0.4731], ["Si", 0.8333, 0.8333, 0.4731], ["Si", 0.6667, 1.0, 0.4731], ["Si", 0.8333, 0.3333, 0.4731], ["Si", 0.0, 0.6667, 0.4731], ["Si", 0.0, 0.1667, 0.4731], ["C", 0.1667, 0.6667, 0.4597], ["C", 0.3333, 0.0, 0.4597], ["C", 0.1667, 0.1667, 0.4597], ["C", 0.3333, 0.5, 0.4597], ["C", 0.5, 0.8333, 0.4597], ["C", 0.5, 0.3333, 0.4597], ["C", 0.6667, 0.6667, 0.4597], ["C", 0.8333, 0.0, 0.4597], ["C", 0.6667, 0.1667, 0.4597], ["C", 0.8333, 0.5, 0.4597], ["C", 0.0, 0.8333, 0.4597], ["C", 0.0, 0.3333, 0.4597], ["Si", 0.1667, 0.6667, 0.4198], ["Si", 0.3333, 0.0, 0.4198], ["Si", 0.1667, 0.1667, 0.4198], ["Si", 0.3333, 0.5, 0.4198], ["Si", 0.5, 0.8333, 0.4198], ["Si", 0.5, 0.3333, 0.4198], ["Si", 0.6667, 0.6667, 0.4198], ["Si", 0.8333, 0.0, 0.4198], ["Si", 0.6667, 0.1667, 0.4198], ["Si", 0.8333, 0.5, 0.4198], ["Si", 0.0, 0.8333, 0.4198], ["Si", 0.0, 0.3333, 0.4198], ["C", 1.0, 0.5, 0.4066], ["C", 0.1667, 0.8333, 0.4066], ["C", 0.0, 0.0, 0.4066], ["C", 0.1667, 0.3333, 0.4066], ["C", 0.3333, 0.6667, 0.4066], ["C", 0.3333, 0.1667, 0.4066], ["C", 0.5, 0.5, 0.4066], ["C", 0.6667, 0.8333, 0.4066], ["C", 0.5, 1.0, 0.4066], ["C", 0.6667, 0.3333, 0.4066], ["C", 0.8333, 0.6667, 0.4066], ["C", 0.8333, 0.1667, 0.4066], ["Si", 1.0, 0.5, 0.3666], ["Si", 0.1667, 0.8333, 0.3666], ["Si", 0.0, 0.0, 0.3666], ["Si", 0.1667, 0.3333, 0.3666], ["Si", 0.3333, 0.6667, 0.3666], ["Si", 0.3333, 0.1667, 0.3666], ["Si", 0.5, 0.5, 0.3666], ["Si", 0.6667, 0.8333, 0.3666], ["Si", 0.5, 1.0, 0.3666], ["Si", 0.6667, 0.3333, 0.3666], ["Si", 0.8333, 0.6667, 0.3666], ["Si", 0.8333, 0.1667, 0.3666], ["C", 0.1667, 0.6667, 0.3532], ["C", 0.3333, 0.0, 0.3532], ["C", 0.1667, 0.1667, 0.3532], ["C", 0.3333, 0.5, 0.3532], ["C", 0.5, 0.8333, 0.3532], ["C", 0.5, 0.3333, 0.3532], ["C", 0.6667, 0.6667, 0.3532], ["C", 0.8333, 0.0, 0.3532], ["C", 0.6667, 0.1667, 0.3532], ["C", 0.8333, 0.5, 0.3532], ["C", 0.0, 0.8333, 0.3532], ["C", 0.0, 0.3333, 0.3532], ["H", 0.1667, 0.6667, 0.3306], ["H", 0.3333, 0.0, 0.3306], ["H", 0.1667, 0.1667, 0.3306], ["H", 0.3333, 0.5, 0.3306], ["H", 0.5, 0.8333, 0.3306], ["H", 0.5, 0.3333, 0.3306], ["H", 0.6667, 0.6667, 0.3306], ["H", 0.8333, 0.0, 0.3306], ["H", 0.6667, 0.1667, 0.3306], ["H", 0.8333, 0.5, 0.3306], ["H", 0.0, 0.8333, 0.3306], ["H", 0.0, 0.3333, 0.3306], ["Si", 0.9992, 0.5001, 1.0], ["Si", 0.1689, 0.8368, 0.9985], ["Si", 0.0048, 0.0011, 0.0002], ["Si", 0.1676, 0.3347, 0.9992], ["Si", 0.3352, 0.6677, 0.9999], ["Si", 0.3332, 0.1642, 0.0008], ["Si", 0.4994, 0.4958, 0.9985], ["Si", 0.6679, 0.8345, 0.0011], ["Si", 0.5006, 0.002, 0.0008], ["Si", 0.6688, 0.3345, 0.0018], ["Si", 0.8347, 0.6694, 0.0005], ["Si", 0.8382, 0.1667, 0.999], ["C", 0.1679, 0.6681, 0.0119], ["C", 0.3338, 0.0001, 0.0138], ["C", 0.1689, 0.169, 0.013], ["C", 0.3348, 0.5003, 0.0122], ["C", 0.5005, 0.8337, 0.0139], ["C", 0.5001, 0.3314, 0.0136], ["C", 0.6651, 0.6653, 0.0126], ["C", 0.8366, 0.0, 0.0131], ["C", 0.6707, 0.168, 0.0127], ["C", 0.8342, 0.5015, 0.0141], ["C", 0.0021, 0.8342, 0.0133], ["C", 0.0019, 0.3346, 0.013], ["Si", 0.1669, 0.6672, 0.0526], ["Si", 0.333, 0.9998, 0.0533], ["Si", 0.1669, 0.1672, 0.0531], ["Si", 0.3336, 0.5, 0.0527], ["Si", 0.4997, 0.833, 0.0534], ["Si", 0.4997, 0.3329, 0.0534], ["Si", 0.6659, 0.666, 0.0529], ["Si", 0.8342, 0.0, 0.0531], ["Si", 0.6678, 0.1669, 0.0531], ["Si", 0.8336, 0.5003, 0.0536], ["Si", 0.0004, 0.8335, 0.0531], ["Si", 0.0003, 0.3335, 0.053], ["C", 0.1667, 0.5, 0.0664], ["C", 0.3333, 0.8333, 0.0664], ["C", 0.1667, 1.0, 0.0664], ["C", 0.3333, 0.3333, 0.0664], ["C", 0.5, 0.6667, 0.0664], ["C", 0.5, 0.1667, 0.0664], ["C", 0.6667, 0.5, 0.0664], ["C", 0.8333, 0.8333, 0.0664], ["C", 0.6667, 1.0, 0.0664], ["C", 0.8333, 0.3333, 0.0664], ["C", 0.0, 0.6667, 0.0664], ["C", 0.0, 0.1667, 0.0664], ["Si", 0.1667, 0.5, 0.1065], ["Si", 0.3333, 0.8333, 0.1065], ["Si", 0.1667, 1.0, 0.1065], ["Si", 0.3333, 0.3333, 0.1065], ["Si", 0.5, 0.6667, 0.1065], ["Si", 0.5, 0.1667, 0.1065], ["Si", 0.6667, 0.5, 0.1065], ["Si", 0.8333, 0.8333, 0.1065], ["Si", 0.6667, 1.0, 0.1065], ["Si", 0.8333, 0.3333, 0.1065], ["Si", 0.0, 0.6667, 0.1065], ["Si", 0.0, 0.1667, 0.1065], ["C", 0.1667, 0.6667, 0.1198], ["C", 0.3333, 0.0, 0.1198], ["C", 0.1667, 0.1667, 0.1198], ["C", 0.3333, 0.5, 0.1198], ["C", 0.5, 0.8333, 0.1198], ["C", 0.5, 0.3333, 0.1198], ["C", 0.6667, 0.6667, 0.1198], ["C", 0.8333, 0.0, 0.1198], ["C", 0.6667, 0.1667, 0.1198], ["C", 0.8333, 0.5, 0.1198], ["C", 0.0, 0.8333, 0.1198], ["C", 0.0, 0.3333, 0.1198], ["Si", 0.1667, 0.6667, 0.1598], ["Si", 0.3333, 0.0, 0.1598], ["Si", 0.1667, 0.1667, 0.1598], ["Si", 0.3333, 0.5, 0.1598], ["Si", 0.5, 0.8333, 0.1598], ["Si", 0.5, 0.3333, 0.1598], ["Si", 0.6667, 0.6667, 0.1598], ["Si", 0.8333, 0.0, 0.1598], ["Si", 0.6667, 0.1667, 0.1598], ["Si", 0.8333, 0.5, 0.1598], ["Si", 0.0, 0.8333, 0.1598], ["Si", 0.0, 0.3333, 0.1598], ["C", 1.0, 0.5, 0.1729], ["C", 0.1667, 0.8333, 0.1729], ["C", 0.0, 0.0, 0.1729], ["C", 0.1667, 0.3333, 0.1729], ["C", 0.3333, 0.6667, 0.1729], ["C", 0.3333, 0.1667, 0.1729], ["C", 0.5, 0.5, 0.1729], ["C", 0.6667, 0.8333, 0.1729], ["C", 0.5, 1.0, 0.1729], ["C", 0.6667, 0.3333, 0.1729], ["C", 0.8333, 0.6667, 0.1729], ["C", 0.8333, 0.1667, 0.1729], ["Si", 1.0, 0.5, 0.213], ["Si", 0.1667, 0.8333, 0.213], ["Si", 0.0, 0.0, 0.213], ["Si", 0.1667, 0.3333, 0.213], ["Si", 0.3333, 0.6667, 0.213], ["Si", 0.3333, 0.1667, 0.213], ["Si", 0.5, 0.5, 0.213], ["Si", 0.6667, 0.8333, 0.213], ["Si", 0.5, 1.0, 0.213], ["Si", 0.6667, 0.3333, 0.213], ["Si", 0.8333, 0.6667, 0.213], ["Si", 0.8333, 0.1667, 0.213], ["C", 0.1667, 0.6667, 0.2263], ["C", 0.3333, 0.0, 0.2263], ["C", 0.1667, 0.1667, 0.2263], ["C", 0.3333, 0.5, 0.2263], ["C", 0.5, 0.8333, 0.2263], ["C", 0.5, 0.3333, 0.2263], ["C", 0.6667, 0.6667, 0.2263], ["C", 0.8333, 0.0, 0.2263], ["C", 0.6667, 0.1667, 0.2263], ["C", 0.8333, 0.5, 0.2263], ["C", 0.0, 0.8333, 0.2263], ["C", 0.0, 0.3333, 0.2263], ["H", 0.1667, 0.6667, 0.249], ["H", 0.3333, 0.0, 0.249], ["H", 0.1667, 0.1667, 0.249], ["H", 0.3333, 0.5, 0.249], ["H", 0.5, 0.8333, 0.249], ["H", 0.5, 0.3333, 0.249], ["H", 0.6667, 0.6667, 0.249], ["H", 0.8333, 0.0, 0.249], ["H", 0.6667, 0.1667, 0.249], ["H", 0.8333, 0.5, 0.249], ["H", 0.0, 0.8333, 0.249], ["H", 0.0, 0.3333, 0.249], ["O", 0.0481, 0.0113, 0.8594], ["O", 0.1161, 0.4839, 0.7017], ["Al", 0.7963, 0.828, 0.6357], ["O", 0.7374, 0.6175, 0.8205], ["Al", 0.0543, 0.0197, 0.8966], ["Al", 0.3503, 0.4982, 0.8716], ["Mg", 0.8327, 0.9114, 0.9402], ["O", 0.8551, 0.1621, 0.9648], ["O", 0.3111, 0.5347, 0.6595], ["O", 0.8421, 0.5514, 0.6592], ["Al", 0.864, 0.6529, 0.7423], ["Al", 0.0871, 0.3321, 0.792], ["O", 0.5801, 0.35, 0.6612], ["Al", 0.2187, 0.646, 0.8274], ["Al", 0.8356, 0.1421, 0.6508], ["O", 0.7102, 0.7641, 0.9109], ["Al", 0.733, 0.2196, 0.7916], ["Al", 0.5034, 0.9879, 0.8433], ["O", 0.9626, 0.0935, 0.9165], ["Al", 0.5544, 0.75, 0.8927], ["O", 0.4806, 0.3395, 0.7988], ["Al", 0.5259, 0.9788, 0.6776], ["Al", 0.5743, 0.4623, 0.7327], ["O", 0.2929, 0.3014, 0.8697], ["Al", 0.5778, 0.03, 0.8956], ["Al", 0.1297, 0.9939, 0.738], ["O", 0.4, 0.4307, 0.7317], ["O", 0.5259, 0.2864, 0.9155], ["O", 0.2351, 0.092, 0.9104], ["Al", 0.4059, 0.2176, 0.8857], ["Al", 0.5481, 0.1898, 0.6398], ["O", 0.0204, 0.0069, 0.9652], ["O", 0.5314, 0.8795, 0.9176], ["O", 0.3556, 0.6955, 0.6141], ["O", 0.3146, 0.7252, 0.718], ["O", 0.1743, 0.858, 0.9644], ["O", 0.1732, 0.2533, 0.8128], ["Al", 0.6637, 0.5644, 0.8546], ["Al", 0.4954, 0.3154, 0.9502], ["O", 0.7327, 0.199, 0.9028], ["O", 0.1696, 0.7268, 0.6643], ["O", 0.3146, 0.1494, 0.616], ["Al", 0.8348, 0.7012, 0.9061], ["O", 0.8272, 0.1492, 0.614], ["Al", 0.7106, 0.3648, 0.8924], ["O", 0.9705, 0.8386, 0.7457], ["O", 0.7454, 0.5772, 0.712], ["O", 0.1374, 0.3597, 0.7563], ["O", 0.652, 0.669, 0.6542], ["O", 0.9947, 0.9827, 0.6136], ["O", 0.9046, 0.2418, 0.8005], ["O", 0.4609, 0.0757, 0.8742], ["O", 0.6607, 0.1264, 0.659], ["O", 0.6555, 0.822, 0.6136], ["O", 0.1244, 0.5191, 0.799], ["Al", 0.1596, 0.3709, 0.6469], ["Al", 0.303, 0.2006, 0.7969], ["Al", 0.6453, 0.2042, 0.7252], ["O", 0.2318, 0.9363, 0.7156], ["Al", 0.0105, 0.0789, 0.6839], ["O", 0.7967, 0.4146, 0.8001], ["Al", 0.6685, 0.5151, 0.6383], ["O", 0.2576, 0.0385, 0.8137], ["Al", 0.252, 0.8869, 0.801], ["O", 0.8343, 0.6616, 0.966], ["O", 0.1626, 0.3376, 0.964], ["O", 0.5661, 0.3082, 0.7179], ["O", 0.6417, 0.1275, 0.8232], ["O", 0.7988, 0.3337, 0.7037], ["O", 0.0888, 0.9551, 0.6653], ["Al", 0.4848, 0.6569, 0.6386], ["O", 0.5911, 0.3833, 0.8676], ["O", 0.5251, 0.0163, 0.7136], ["Al", 0.1638, 0.9915, 0.9447], ["O", 0.4516, 0.8044, 0.6621], ["O", 0.0501, 0.3753, 0.9182], ["O", 0.6953, 0.5496, 0.7625], ["O", 0.1768, 0.3404, 0.6123], ["O", 0.1691, 0.8169, 0.6156], ["Al", 0.341, 0.8426, 0.6334], ["Mg", 0.1508, 0.5502, 0.7407], ["Al", 0.2658, 0.6366, 0.6844], ["O", 0.8367, 0.6818, 0.87], ["Al", 0.0047, 0.6398, 0.6389], ["O", 0.2436, 0.5427, 0.8511], ["O", 0.1181, 0.1237, 0.7156], ["O", 0.3802, 0.0016, 0.6615], ["Al", 0.5056, 0.8463, 0.9531], ["O", 0.4996, 0.9935, 0.9667], ["O", 0.0782, 0.7179, 0.8144], ["Al", 0.9775, 0.5546, 0.7914], ["O", 0.483, 0.0069, 0.6144], ["O", 0.2331, 0.1474, 0.7617], ["O", 0.9825, 0.5849, 0.755], ["O", 0.3356, 0.1613, 0.9651], ["O", 0.6666, 0.1727, 0.7592], ["O", 0.9946, 0.8601, 0.9181], ["Al", 0.2077, 0.9064, 0.6791], ["O", 0.5378, 0.6191, 0.8636], ["Al", 0.7188, 0.4329, 0.6887], ["Al", 0.1508, 0.0833, 0.6357], ["Mg", 0.2432, 0.5164, 0.9361], ["O", 0.8537, 0.9805, 0.658], ["O", 0.1456, 0.2084, 0.6595], ["O", 0.9009, 0.1535, 0.6943], ["Mg", 0.9455, 0.7862, 0.8374], ["O", 0.3513, 0.6793, 0.9645], ["O", 0.5086, 0.5127, 0.6152], ["O", 0.9804, 0.497, 0.9656], ["O", 0.9814, 0.334, 0.6552], ["Al", 0.9286, 0.2991, 0.8904], ["O", 0.4894, 0.4661, 0.9643], ["O", 0.6685, 0.3508, 0.9661], ["Mg", 0.8474, 0.2684, 0.8391], ["O", 0.5781, 0.913, 0.8676], ["O", 0.9863, 0.2358, 0.8612], ["O", 0.6518, 0.3334, 0.6139], ["Al", 0.121, 0.1979, 0.8491], ["O", 0.0053, 0.5226, 0.614], ["O", 0.8655, 0.3983, 0.8703], ["O", 0.3519, 0.8365, 0.8255], ["O", 0.6614, 0.843, 0.9663], ["O", 0.8022, 0.5228, 0.9167], ["O", 0.8297, 0.6782, 0.6152], ["Al", 0.0049, 0.2314, 0.9423], ["Al", 0.6592, 0.4729, 0.7965], ["Al", 0.9545, 0.3349, 0.6922], ["O", 0.3042, 0.8775, 0.7673], ["Al", 0.834, 0.5086, 0.9525], ["O", 0.3793, 0.5897, 0.9045], ["Al", 0.231, 0.2837, 0.7381], ["Al", 0.3573, 0.8922, 0.7326]]}, "definitions": "The barrier for holes is the channel's valence edge less the insulator's, and that for electrons is the insulator's conduction edge less the channel's. By our own rule, the glass's valence edge passes over one filled level for every 20 anions, which in oxides usually puts it 0.2 to 0.7 eV under the highest, and with nitrogen can put it further. Its conduction edge passes over up to as many empty levels that are spread over fewer than ten atoms.", "run_times": ["r²SCAN and HSE06 on the channel's crystal (8 atoms): 8 s on 16 vCPUs (Intel Xeon).", "melt, quench and vibrations of the glass with PET-MAD, 6 runs (125 atoms): 3,907 to 4,171 s each on 4 vCPUs (AMD EPYC).", "r²SCAN relaxation of the glass in the DFT code, 6 runs (125 atoms): 93 to 195 s each on 16 vCPUs (AMD EPYC).", "levels of the glass in the DFT code, once with HSE06 and twice with dielectric-dependent PBE0, 6 runs (125 atoms): 194 to 330 s each on 16 vCPUs (AMD EPYC).", "melt and quench of the insulator on the channel with PET-MAD, 10 runs (300 atoms): 1,338 to 4,413 s each on 16 vCPUs (AMD EPYC).", "r²SCAN relaxation of the stack in the DFT code, 10 runs (396 atoms): 213 to 450 s each on 16 vCPUs (Intel Xeon)."]}